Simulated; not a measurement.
{"formula": "Bi2S3", "space_group": "Pnma", "property": "point defect", "of": {"defect": "O on S's site", "site": ["S", "4c", 0.2141, 0.25, 0.3067]}, "method": {"name": "HSE06 supercell at one k-point, with the atoms held where r²SCAN+rVV10 left them after a search in PBEsol, and corrected for its size", "program": "VASP 6.6.1, with our DFT code for the band gap and the permittivities, and pydefect 0.10.1 for the correction", "known_error": "This sort of defect wasn't checked systematically, but donors' levels deeper than 0.1 eV were 0.3 eV from measured ones on average, and anion vacancies' 0.5 eV."}, "notes": ["Charges from +4 to −2 were calculated, in a supercell of 60 atoms whose images lie 11.1 Å apart. There, at one mean-value k-point, away from Γ, VASP relaxed 23 defect structures with PBEsol, and then, with r²SCAN+rVV10, the best at each charge that the defect held. A relaxation stops, often at its first step in the second functional, once it is predicted to gain under 4 meV more in the first or 8 meV in the second, and that gain is counted. One that runs out of steps may have up to 50 meV left. The size correction (after Kumagai and Oba) uses a static permittivity of 19 to 95 by axis. Of three sites it is on the one that is lowest at a charge of 0, by 0.14 and 0.26 eV in PBEsol. Its other charges were started only there, and on another site its levels may differ.", "No charge more positive than +4 was calculated, though it may reach one, so a level may be missing. An electron that might trap itself beside it wasn't sought. Only the nearest neighbours are listed, so longer bonds may be left out.", "The remaining notes are on the crystal's structure and ground state.", "Without spin–orbit coupling, the gap in r²SCAN+rVV10 of a compound of Pb, Bi or Po can be far wider than the real one, as it is in PbTe and Bi₂Te₃.", "With spin–orbit coupling a gap in r²SCAN+rVV10 is usually too narrow, so it needn't be nearer the real one than the gap without."], "caution": "Some of these results are doubtful; see the notes after them.", "structure": {"cell": {"a": 11.361, "b": 3.987, "c": 11.076}, "sites": [["Bi", "4c", 0.0133, 0.25, 0.1743], ["Bi", "4c", 0.3393, 0.25, 0.9672], ["S", "4c", 0.0491, 0.25, 0.6286], ["S", "4c", 0.2141, 0.25, 0.3067], ["S", "4c", 0.3784, 0.25, 0.5572]], "relaxed_in": "r²SCAN+rVV10", "starting_structure": "a measured one from the Crystallography Open Database"}, "values": {"host_band_gap_eV": 1.99, "stable_charges": null, "transition_levels": [{"charges": "+4/0", "above_valence_band_eV": null, "below_conduction_band_eV": null}]}, "ground_state": {"method": "r²SCAN+rVV10", "program": "our DFT code", "energy_above_hull_meV_per_atom": 0, "magnetic_order": "none"}, "notes_on_the_results": {"notes": ["VASP then ran HSE06 on five of the defect's structures and on the perfect cell, with the atoms held. Those are the states that were stable in r²SCAN or might become so, and the hybrid hasn't tested any other charge. The valence-band top is the perfect cell's highest level, moved by r²SCAN's step from its k-point to the true top, and the gap of 2.0 eV is HSE06's by our DFT code. These values leave out spin–orbit coupling, which narrows the ground state's gap by 0.47 eV.", "As the Fermi level rises through the gap, the defect's charge seems to go from +4 to 0. (+4/0) isn't settled: at a charge of +3, its electron might trap itself in so polar a crystal, and no distortion that would trap it was calculated. Whatever that state's energy, the charges +4 and +2 cross 0.79 eV above the valence-band top and 1.19 eV below the conduction-band bottom. The charge of 0 may not be stable at all, since the state at a charge of +3 may lie lower. No negative state was found to be stable in the gap.", "Counting from the valence-band top, the study from r²SCAN+rVV10's energies, in the same gap, has (+4/0) unsettled at 0.55 eV.", "At a charge of 0, it has 3 Bi at 2.26 to 2.30 Å, where S had 3 Bi at 2.71 to 2.74 Å, and lies 0.7 Å off the site. At a charge of +4, it has 1 S at 1.58 Å and 1 Bi at 2.60 Å, where S had 3 Bi at 2.71 to 2.74 Å, and lies 1.9 Å off the site, and one S atom has moved 0.9 Å towards the defect's site.", "At a charge of +4, HSE06 leaves a force of 1.1 eV/Å, net of any in the perfect cell, on an atom, so that state might gain up to some tenths of an eV by relaxing.", "These further numbers aren't settled. By HSE06's own states, at +4, +2, +1 and 0, (+4/0) lies 0.67 eV above the valence-band top.", "The remaining notes are on the crystal's structure and ground state.", "Only estimates put some other structures of this formula higher, so one may still be lower. They rest partly on a stored DFT result in ABINIT's r²SCAN, shifted by a fit to the scale of our DFT code's r²SCAN+rVV10, and partly on a structure that a learned potential relaxed, and DFT didn't."]}, "run_times": {"this_property": ["Our DFT code, r²SCAN single point, 2 runs (20 atoms): 8 s (20 k-points) and 15 s (90 k-points) on 4 vCPUs (AMD EPYC).", "Our DFT code, r²SCAN single point with band energies, 3 runs (20 atoms, 20 k-points): from 5 s (bands at 22 k-points) to 7 s (bands at 44 k-points) on 16 vCPUs (AMD EPYC), summing to 19 s.", "Our DFT code, r²SCAN single point with band energies, 3 runs (20 atoms): from 9 s (20 k-points, bands at 10 k-points) to 18 s (48 k-points, bands at 4 k-points) on 4 vCPUs (AMD EPYC), summing to 36 s.", "Our DFT code, HSE06 single point with band energies (20 atoms, 24 k-points, bands at 5 k-points): 73 s on 32 vCPUs (AMD EPYC).", "Our DFT code, r²SCAN DFPT Γ-point phonons, permittivity and Born charges with their ground state (20 atoms, 32 k-points, 108-point k-mesh for the density and further k-points of its own for the field's response): 1.8 min on 16 vCPUs (AMD EPYC).", "pydefect, finite-size charge corrections, 30 runs: 2 to 8 s each on 4 vCPUs, summing to 76 s.", "Its runs, timed or not, include those on the perfect crystal, and the semilocal search for the defect's structures."]}}